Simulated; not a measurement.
{"series": "α-In₂Se₃-type In₂S₃ (fourfold side down) on α-In₂Se₃-type In₂S₃ (fourfold side up), antiparallel", "what_changes": "the vertical pressure", "about": "These values are gathered from the members' own records, and the series may have further members that aren't given here. A pair of members is compared in the methods that have both. The methods disagree on it if two put it in opposite orders, each by more than any stated margin, and it's otherwise too close to tell if one is within that margin. Signs are counted likewise. A percentage is null where the mean size is within the margin. Agreement between methods doesn't show that they're right.", "quantities": [{"quantity": "the size of the change in the potential's step between the two hollow stackings, in mV", "methods_and_checks": ["Plane-wave PAW DFT in VASP, for free-standing layers with static nuclei, each in its method's own structure. Any values in HSE06 or the RPA are instead single points on the r²SCAN+rVV10 structures. Each layer's type of structure is assumed, and it may never have been made in that form. r²SCAN+rVV10's steps are 10% off measured ones in bilayers and 20% in thicker stacks, for BN and dichalcogenides. It puts MoS₂'s above those of WS₂, MoSe₂ and WSe₂, where the one study of all four puts it lowest. Barriers, binding energies and gaps weren't checked against measurements, and the one wall's width that was is 51% too large. "], "members": [{"member": "0 GPa", "note": "Its own record lists a doubt.", "r²SCAN+rVV10": 39.1, "LDA": 18.4, "HSE06-D3(BJ)": 44.6}, {"member": "1 GPa", "note": "Its own record lists a doubt.", "r²SCAN+rVV10": 47.4, "LDA": 20.8, "HSE06-D3(BJ)": 55.6}, {"member": "2 GPa", "note": "Its own record lists a doubt.", "r²SCAN+rVV10": 54.4, "LDA": 24.0, "HSE06-D3(BJ)": 64.8}, {"member": "4 GPa", "note": "Its own record lists a doubt.", "r²SCAN+rVV10": 72.1, "LDA": 34.5, "HSE06-D3(BJ)": 87.7}, {"member": "8 GPa", "note": "Its own record lists a doubt.", "r²SCAN+rVV10": 118.3, "LDA": 64.4, "HSE06-D3(BJ)": 140.9}], "agreement": {"all methods": {"on_each_member's_sign": {"agree": 5, "disagree": 0}, "on_each_pair's_order": {"agree": 10, "disagree": 0}}, "LDA against r²SCAN+rVV10": {"on_each_member's_sign": {"agree": 5, "disagree": 0}, "on_each_pair's_order": {"agree": 10, "disagree": 0}, "mean_difference": -33.8, "mean_absolute_difference_as_percent_of_the_mean_size": 51.1, "mean_absolute_difference_in_changes_between_members_as_percent_of_their_mean_size": 42.3}, "HSE06-D3(BJ) against r²SCAN+rVV10": {"on_each_member's_sign": {"agree": 5, "disagree": 0}, "on_each_pair's_order": {"agree": 10, "disagree": 0}, "mean_difference": 12.5, "mean_absolute_difference_as_percent_of_the_mean_size": 18.8, "mean_absolute_difference_in_changes_between_members_as_percent_of_their_mean_size": 22.7}}}, {"quantity": "the barrier to sliding out of the lower hollow, in meV per cell"}, {"quantity": "the spacing in the lower hollow, in Å", "methods_and_checks": ["Plane-wave PAW DFT in VASP, for free-standing layers with static nuclei, each in its method's own structure. Any values in HSE06 or the RPA are instead single points on the r²SCAN+rVV10 structures. Each layer's type of structure is assumed, and it may never have been made in that form. r²SCAN+rVV10's steps are 10% off measured ones in bilayers and 20% in thicker stacks, for BN and dichalcogenides. It puts MoS₂'s above those of WS₂, MoSe₂ and WSe₂, where the one study of all four puts it lowest. Barriers, binding energies and gaps weren't checked against measurements, and the one wall's width that was is 51% too large. "], "members": [{"member": "0 GPa", "note": "Its own record lists a doubt.", "r²SCAN+rVV10": 3.029, "LDA": 2.815}, {"member": "1 GPa", "note": "Its own record lists a doubt.", "r²SCAN+rVV10": 2.867, "LDA": 2.677}, {"member": "2 GPa", "note": "Its own record lists a doubt.", "r²SCAN+rVV10": 2.759, "LDA": 2.581}, {"member": "4 GPa", "note": "Its own record lists a doubt.", "r²SCAN+rVV10": 2.597, "LDA": 2.431}, {"member": "8 GPa", "note": "Its own record lists a doubt.", "r²SCAN+rVV10": 2.393, "LDA": 2.254}], "agreement": {"margin": 0.005, "all methods": {"on_each_member's_sign": {"agree": 5, "disagree": 0}, "on_each_pair's_order": {"agree": 10, "disagree": 0}}, "LDA against r²SCAN+rVV10": {"on_each_member's_sign": {"agree": 5, "disagree": 0}, "on_each_pair's_order": {"agree": 10, "disagree": 0}, "mean_difference": -0.177, "mean_absolute_difference_as_percent_of_the_mean_size": 6.5, "mean_absolute_difference_in_changes_between_members_as_percent_of_their_mean_size": 11.3}}}, {"quantity": "the gap in the hollow that is lower in r²SCAN+rVV10, in eV", "methods_and_checks": ["Plane-wave PAW DFT in VASP, for free-standing layers with static nuclei, each in its method's own structure. Any values in HSE06 or the RPA are instead single points on the r²SCAN+rVV10 structures. Each layer's type of structure is assumed, and it may never have been made in that form. r²SCAN+rVV10's steps are 10% off measured ones in bilayers and 20% in thicker stacks, for BN and dichalcogenides. It puts MoS₂'s above those of WS₂, MoSe₂ and WSe₂, where the one study of all four puts it lowest. Barriers, binding energies and gaps weren't checked against measurements, and the one wall's width that was is 51% too large. "], "members": [{"member": "0 GPa", "note": "Its own record lists a doubt.", "r²SCAN+rVV10": 1.385, "LDA": 0.915, "HSE06": 1.845}, {"member": "1 GPa", "note": "Its own record lists a doubt.", "r²SCAN+rVV10": 1.389, "LDA": 0.926, "HSE06": 1.845}, {"member": "2 GPa", "note": "Its own record lists a doubt.", "r²SCAN+rVV10": 1.395, "LDA": 0.939, "HSE06": 1.85}, {"member": "4 GPa", "note": "Its own record lists a doubt.", "r²SCAN+rVV10": 1.41, "LDA": 0.962, "HSE06": 1.861}, {"member": "8 GPa", "note": "Its own record lists a doubt.", "r²SCAN+rVV10": 1.439, "LDA": 1.006, "HSE06": 1.885}], "agreement": {"margin": 0.02, "all methods": {"on_each_member's_sign": {"agree": 5, "disagree": 0}, "on_each_pair's_order": {"agree": 4, "disagree": 0, "too_close_to_tell": 6}}, "LDA against r²SCAN+rVV10": {"on_each_member's_sign": {"agree": 5, "disagree": 0}, "on_each_pair's_order": {"agree": 6, "disagree": 0, "too_close_to_tell": 4}, "mean_difference": -0.454, "mean_absolute_difference_as_percent_of_the_mean_size": 32.3, "mean_absolute_difference_in_changes_between_members_as_percent_of_their_mean_size": 69.0}, "HSE06 against r²SCAN+rVV10": {"on_each_member's_sign": {"agree": 5, "disagree": 0}, "on_each_pair's_order": {"agree": 4, "disagree": 0, "too_close_to_tell": 6}, "mean_difference": 0.454, "mean_absolute_difference_as_percent_of_the_mean_size": 32.3, "mean_absolute_difference_in_changes_between_members_as_percent_of_their_mean_size": 25.6}}}, {"quantity": "a lone shear wall's width in the continuum model, in nm", "methods_and_checks": ["Plane-wave PAW DFT in VASP, for free-standing layers with static nuclei, each in its method's own structure. Any values in HSE06 or the RPA are instead single points on the r²SCAN+rVV10 structures. Each layer's type of structure is assumed, and it may never have been made in that form. r²SCAN+rVV10's steps are 10% off measured ones in bilayers and 20% in thicker stacks, for BN and dichalcogenides. It puts MoS₂'s above those of WS₂, MoSe₂ and WSe₂, where the one study of all four puts it lowest. Barriers, binding energies and gaps weren't checked against measurements, and the one wall's width that was is 51% too large. "], "members": [{"member": "0 GPa", "note": "Its own record lists a doubt.", "r²SCAN+rVV10": 3.68, "LDA": 3.41}, {"member": "1 GPa", "note": "Its own record lists a doubt.", "r²SCAN+rVV10": 2.97, "LDA": 2.71}], "agreement": {"margin": 0.05, "all methods": {"on_each_member's_sign": {"agree": 2, "disagree": 0}, "on_each_pair's_order": {"disagree": 0}}, "LDA against r²SCAN+rVV10": {"on_each_member's_sign": {"agree": 2, "disagree": 0}, "on_each_pair's_order": {"disagree": 0}, "mean_difference": -0.265, "mean_absolute_difference_as_percent_of_the_mean_size": 8.0, "mean_absolute_difference_in_changes_between_members_as_percent_of_their_mean_size": 1.4}}}]}